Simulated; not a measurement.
{"formula": "Ca2SiO4", "space_group": "Pnma", "property": "shifts of the vibrations at Γ with pressure", "method": {"name": "harmonic modes at Γ, from force constants by perturbation theory in r²SCAN, in cells with 2% less and more volume, with the shape and atoms relaxed", "program": "The DFT code, with our own scripts for the modes and their slopes", "known_error": "In our tests on 14 insulators without moments, half of 62 measured slopes, all under 10 cm⁻¹ per GPa, were met within 0.4, and nine in ten within 1.1."}, "notes": ["A Grüneisen parameter is −d ln ν/d ln V, and a slope is that times the frequency over the bulk modulus, both at zero pressure and 0 K.", "In our tests, two codes' Grüneisen parameters differed by up to 0.15 for lines above 170 cm⁻¹, and mostly by up to 0.4 for those from 90 to 150, and none under 90 was compared. For a line near 90 cm⁻¹ that pressure softens fast, they were −5.9 and −4.4.", "Polar modes are taken at their transverse frequencies.", "The remaining notes are on the crystal's structure and ground state.", "The gap in r²SCAN is typically 20 to 30% too narrow, by our tests."], "values": {"highest_mode_slope_cm-1_per_GPa": 6.2, "highest_mode_gruneisen_parameter": 0.64, "least_gruneisen_parameter_of_modes_from_50_cm-1": -2.5, "modes": [{"frequency_cm-1": 77, "symmetry": "Au", "allowed_in": "neither Raman nor infrared", "gruneisen_parameter": -2.5, "slope_cm-1_per_GPa": -2.0, "kinetic_energy_and_motion": "Ca 71%, O 23%"}, {"frequency_cm-1": 115, "symmetry": "B3u", "allowed_in": "infrared", "gruneisen_parameter": 1.7, "slope_cm-1_per_GPa": 2.0, "kinetic_energy_and_motion": "Ca 43%, O 38%, Si 19%; shifts SiO₄ groups"}, {"frequency_cm-1": 119, "symmetry": "Au", "allowed_in": "neither Raman nor infrared", "gruneisen_parameter": 0.0, "slope_cm-1_per_GPa": 0.1, "kinetic_energy_and_motion": "O 43%, Ca 42%"}, {"frequency_cm-1": 131, "symmetry": "B3g", "allowed_in": "Raman", "gruneisen_parameter": 0.5, "slope_cm-1_per_GPa": 0.6, "kinetic_energy_and_motion": "Ca 65%, O 26%"}, {"frequency_cm-1": 139, "symmetry": "B2u", "allowed_in": "infrared", "gruneisen_parameter": -0.6, "slope_cm-1_per_GPa": -0.9, "kinetic_energy_and_motion": "Ca 85%"}, {"frequency_cm-1": 148, "symmetry": "B1u", "allowed_in": "infrared", "gruneisen_parameter": 1.5, "slope_cm-1_per_GPa": 2.3, "kinetic_energy_and_motion": "Ca 56%, O 33%"}, {"frequency_cm-1": 149, "symmetry": "Ag", "allowed_in": "Raman", "gruneisen_parameter": 1.1, "slope_cm-1_per_GPa": 1.6, "kinetic_energy_and_motion": "Ca 64%, O 27%"}, {"frequency_cm-1": 175, "symmetry": "B2g", "allowed_in": "Raman", "gruneisen_parameter": 1.02, "slope_cm-1_per_GPa": 1.8, "kinetic_energy_and_motion": "Ca 56%, O 25%, Si 19%"}, {"frequency_cm-1": 180, "symmetry": "Ag", "allowed_in": "Raman", "gruneisen_parameter": 0.46, "slope_cm-1_per_GPa": 0.8, "kinetic_energy_and_motion": "O 39%, Ca 34%, Si 27%; shifts SiO₄ groups"}, {"frequency_cm-1": 182, "symmetry": "Au", "allowed_in": "neither Raman nor infrared", "gruneisen_parameter": 1.02, "slope_cm-1_per_GPa": 1.9, "kinetic_energy_and_motion": "Ca 82%"}, {"frequency_cm-1": 185, "symmetry": "B2u", "allowed_in": "infrared", "gruneisen_parameter": 0.84, "slope_cm-1_per_GPa": 1.6, "kinetic_energy_and_motion": "Ca 89%"}, {"frequency_cm-1": 189, "symmetry": "B1g", "allowed_in": "Raman", "gruneisen_parameter": 1.17, "slope_cm-1_per_GPa": 2.3, "kinetic_energy_and_motion": "Ca 48%, O 34%, Si 17%"}, {"frequency_cm-1": 200, "symmetry": "B1u", "allowed_in": "infrared", "gruneisen_parameter": 0.14, "slope_cm-1_per_GPa": 0.3, "kinetic_energy_and_motion": "Ca 72%, O 28%"}, {"frequency_cm-1": 201, "symmetry": "B3u", "allowed_in": "infrared", "gruneisen_parameter": 1.44, "slope_cm-1_per_GPa": 3.0, "kinetic_energy_and_motion": "Ca 89%"}, {"frequency_cm-1": 204, "symmetry": "B2g", "allowed_in": "Raman", "gruneisen_parameter": 1.13, "slope_cm-1_per_GPa": 2.4, "kinetic_energy_and_motion": "O 44%, Ca 41%, Si 15%"}, {"frequency_cm-1": 206, "symmetry": "B2u", "allowed_in": "infrared", "gruneisen_parameter": 1.74, "slope_cm-1_per_GPa": 3.7, "kinetic_energy_and_motion": "Ca 79%"}, {"frequency_cm-1": 208, "symmetry": "B1u", "allowed_in": "infrared", "gruneisen_parameter": 1.25, "slope_cm-1_per_GPa": 2.7, "kinetic_energy_and_motion": "Ca 85%"}, {"frequency_cm-1": 213, "symmetry": "B3u", "allowed_in": "infrared", "gruneisen_parameter": 0.6, "slope_cm-1_per_GPa": 1.3, "kinetic_energy_and_motion": "Ca 69%, O 20%"}, {"frequency_cm-1": 223, "symmetry": "Au", "allowed_in": "neither Raman nor infrared", "gruneisen_parameter": 1.7, "slope_cm-1_per_GPa": 3.9, "kinetic_energy_and_motion": "Ca 78%, O 22%"}, {"frequency_cm-1": 239, "symmetry": "B3g", "allowed_in": "Raman", "gruneisen_parameter": 1.57, "slope_cm-1_per_GPa": 3.8, "kinetic_energy_and_motion": "O 89%; turns SiO₄ groups"}, {"frequency_cm-1": 242, "symmetry": "B1g", "allowed_in": "Raman", "gruneisen_parameter": 2.0, "slope_cm-1_per_GPa": 5.0, "kinetic_energy_and_motion": "O 55%, Ca 38%"}, {"frequency_cm-1": 250, "symmetry": "Ag", "allowed_in": "Raman", "gruneisen_parameter": 2.05, "slope_cm-1_per_GPa": 5.3, "kinetic_energy_and_motion": "O 43%, Ca 41%, Si 16%; shifts SiO₄ groups"}, {"frequency_cm-1": 257, "symmetry": "B2u", "allowed_in": "infrared", "gruneisen_parameter": 1.87, "slope_cm-1_per_GPa": 4.9, "kinetic_energy_and_motion": "O 78%, Ca 21%; turns SiO₄ groups"}, {"frequency_cm-1": 258, "symmetry": "B3g", "allowed_in": "Raman", "gruneisen_parameter": 2.0, "slope_cm-1_per_GPa": 5.3, "kinetic_energy_and_motion": "O 48%, Si 31%, Ca 21%; shifts SiO₄ groups"}, {"frequency_cm-1": 258, "symmetry": "B1u", "allowed_in": "infrared", "gruneisen_parameter": 1.13, "slope_cm-1_per_GPa": 3.0, "kinetic_energy_and_motion": "Ca 60%, O 21%, Si 19%"}, {"frequency_cm-1": 265, "symmetry": "B3u", "allowed_in": "infrared", "gruneisen_parameter": 1.8, "slope_cm-1_per_GPa": 4.9, "kinetic_energy_and_motion": "Ca 57%, O 43%"}, {"frequency_cm-1": 266, "symmetry": "Ag", "allowed_in": "Raman", "gruneisen_parameter": 2.08, "slope_cm-1_per_GPa": 5.7, "kinetic_energy_and_motion": "O 51%, Ca 42%"}, {"frequency_cm-1": 266, "symmetry": "B1g", "allowed_in": "Raman", "gruneisen_parameter": 1.01, "slope_cm-1_per_GPa": 2.8, "kinetic_energy_and_motion": "O 81%, Si 19%; turns SiO₄ groups"}, {"frequency_cm-1": 270, "symmetry": "B2g", "allowed_in": "Raman", "gruneisen_parameter": 1.39, "slope_cm-1_per_GPa": 3.9, "kinetic_energy_and_motion": "O 62%, Si 20%, Ca 18%; shifts SiO₄ groups"}, {"frequency_cm-1": 274, "symmetry": "Au", "allowed_in": "neither Raman nor infrared", "gruneisen_parameter": 1.61, "slope_cm-1_per_GPa": 4.5, "kinetic_energy_and_motion": "O 58%, Ca 42%; turns SiO₄ groups"}, {"frequency_cm-1": 289, "symmetry": "B1u", "allowed_in": "infrared", "gruneisen_parameter": 1.94, "slope_cm-1_per_GPa": 5.8, "kinetic_energy_and_motion": "O 49%, Ca 47%"}, {"frequency_cm-1": 295, "symmetry": "Au", "allowed_in": "neither Raman nor infrared", "gruneisen_parameter": 2.06, "slope_cm-1_per_GPa": 6.2, "kinetic_energy_and_motion": "O 85%; turns SiO₄ groups"}, {"frequency_cm-1": 302, "symmetry": "B2g", "allowed_in": "Raman", "gruneisen_parameter": 1.79, "slope_cm-1_per_GPa": 5.5, "kinetic_energy_and_motion": "O 84%; turns SiO₄ groups"}, {"frequency_cm-1": 302, "symmetry": "B2u", "allowed_in": "infrared", "gruneisen_parameter": 2.12, "slope_cm-1_per_GPa": 6.6, "kinetic_energy_and_motion": "O 84%, Ca 16%; turns SiO₄ groups"}, {"frequency_cm-1": 302, "symmetry": "Ag", "allowed_in": "Raman", "gruneisen_parameter": 1.44, "slope_cm-1_per_GPa": 4.5, "kinetic_energy_and_motion": "O 79%"}, {"frequency_cm-1": 304, "symmetry": "B3u", "allowed_in": "infrared", "gruneisen_parameter": 1.8, "slope_cm-1_per_GPa": 5.6, "kinetic_energy_and_motion": "Ca 69%, O 26%"}, {"frequency_cm-1": 306, "symmetry": "B1g", "allowed_in": "Raman", "gruneisen_parameter": 2.01, "slope_cm-1_per_GPa": 6.3, "kinetic_energy_and_motion": "O 89%; turns SiO₄ groups"}, {"frequency_cm-1": 310, "symmetry": "B3g", "allowed_in": "Raman", "gruneisen_parameter": 1.75, "slope_cm-1_per_GPa": 5.6, "kinetic_energy_and_motion": "O 97%; turns SiO₄ groups"}, {"frequency_cm-1": 312, "symmetry": "B2g", "allowed_in": "Raman", "gruneisen_parameter": 1.12, "slope_cm-1_per_GPa": 3.6, "kinetic_energy_and_motion": "Ca 66%, O 20%"}, {"frequency_cm-1": 318, "symmetry": "B1u", "allowed_in": "infrared", "gruneisen_parameter": 1.69, "slope_cm-1_per_GPa": 5.5, "kinetic_energy_and_motion": "O 57%, Ca 35%"}, {"frequency_cm-1": 320, "symmetry": "B2u", "allowed_in": "infrared", "gruneisen_parameter": 1.7, "slope_cm-1_per_GPa": 5.6, "kinetic_energy_and_motion": "Ca 56%, O 37%"}, {"frequency_cm-1": 323, "symmetry": "B3u", "allowed_in": "infrared", "gruneisen_parameter": 1.45, "slope_cm-1_per_GPa": 4.8, "kinetic_energy_and_motion": "O 61%, Ca 38%"}, {"frequency_cm-1": 325, "symmetry": "Au", "allowed_in": "neither Raman nor infrared", "gruneisen_parameter": 1.77, "slope_cm-1_per_GPa": 5.9, "kinetic_energy_and_motion": "Ca 59%, O 34%"}, {"frequency_cm-1": 366, "symmetry": "B3u", "allowed_in": "infrared", "gruneisen_parameter": 1.26, "slope_cm-1_per_GPa": 4.7, "kinetic_energy_and_motion": "Ca 68%, O 30%"}, {"frequency_cm-1": 386, "symmetry": "B1u", "allowed_in": "infrared", "gruneisen_parameter": 1.26, "slope_cm-1_per_GPa": 5.0, "kinetic_energy_and_motion": "Ca 80%"}, {"frequency_cm-1": 391, "symmetry": "B1g", "allowed_in": "Raman", "gruneisen_parameter": 0.64, "slope_cm-1_per_GPa": 2.6, "kinetic_energy_and_motion": "O 100%; bends SiO₄ groups"}, {"frequency_cm-1": 397, "symmetry": "B3g", "allowed_in": "Raman", "gruneisen_parameter": 0.74, "slope_cm-1_per_GPa": 3.0, "kinetic_energy_and_motion": "O 98%; bends SiO₄ groups"}, {"frequency_cm-1": 403, "symmetry": "Ag", "allowed_in": "Raman", "gruneisen_parameter": 1.24, "slope_cm-1_per_GPa": 5.1, "kinetic_energy_and_motion": "O 95%; bends SiO₄ groups"}, {"frequency_cm-1": 410, "symmetry": "B2g", "allowed_in": "Raman", "gruneisen_parameter": 1.1, "slope_cm-1_per_GPa": 4.6, "kinetic_energy_and_motion": "O 96%; bends SiO₄ groups"}, {"frequency_cm-1": 414, "symmetry": "Au", "allowed_in": "neither Raman nor infrared", "gruneisen_parameter": 0.74, "slope_cm-1_per_GPa": 3.1, "kinetic_energy_and_motion": "O 93%; bends SiO₄ groups"}, {"frequency_cm-1": 415, "symmetry": "B2u", "allowed_in": "infrared", "gruneisen_parameter": 0.84, "slope_cm-1_per_GPa": 3.6, "kinetic_energy_and_motion": "O 93%; bends SiO₄ groups"}, {"frequency_cm-1": 431, "symmetry": "B1u", "allowed_in": "infrared", "gruneisen_parameter": 1.17, "slope_cm-1_per_GPa": 5.2, "kinetic_energy_and_motion": "O 87%; bends SiO₄ groups"}, {"frequency_cm-1": 450, "symmetry": "B3u", "allowed_in": "infrared", "gruneisen_parameter": 1.1, "slope_cm-1_per_GPa": 5.1, "kinetic_energy_and_motion": "O 86%; bends SiO₄ groups"}, {"frequency_cm-1": 484, "symmetry": "B2u", "allowed_in": "infrared", "gruneisen_parameter": 0.27, "slope_cm-1_per_GPa": 1.4, "kinetic_energy_and_motion": "O 76%, Si 23%; bends SiO₄ groups"}, {"frequency_cm-1": 485, "symmetry": "Au", "allowed_in": "neither Raman nor infrared", "gruneisen_parameter": 0.35, "slope_cm-1_per_GPa": 1.7, "kinetic_energy_and_motion": "O 76%, Si 20%; bends SiO₄ groups"}, {"frequency_cm-1": 507, "symmetry": "B1u", "allowed_in": "infrared", "gruneisen_parameter": 0.43, "slope_cm-1_per_GPa": 2.3, "kinetic_energy_and_motion": "O 87%; bends SiO₄ groups"}, {"frequency_cm-1": 508, "symmetry": "B3u", "allowed_in": "infrared", "gruneisen_parameter": 0.38, "slope_cm-1_per_GPa": 2.0, "kinetic_energy_and_motion": "O 71%, Si 27%; bends SiO₄ groups"}, {"frequency_cm-1": 519, "symmetry": "Ag", "allowed_in": "Raman", "gruneisen_parameter": 0.34, "slope_cm-1_per_GPa": 1.8, "kinetic_energy_and_motion": "O 82%, Si 18%; bends SiO₄ groups"}, {"frequency_cm-1": 545, "symmetry": "B1u", "allowed_in": "infrared", "gruneisen_parameter": 0.53, "slope_cm-1_per_GPa": 2.9, "kinetic_energy_and_motion": "O 72%, Si 26%; bends SiO₄ groups"}, {"frequency_cm-1": 549, "symmetry": "B2g", "allowed_in": "Raman", "gruneisen_parameter": 0.55, "slope_cm-1_per_GPa": 3.1, "kinetic_energy_and_motion": "O 85%; bends SiO₄ groups"}, {"frequency_cm-1": 550, "symmetry": "B3g", "allowed_in": "Raman", "gruneisen_parameter": 0.4, "slope_cm-1_per_GPa": 2.3, "kinetic_energy_and_motion": "O 87%; bends SiO₄ groups"}, {"frequency_cm-1": 551, "symmetry": "B3u", "allowed_in": "infrared", "gruneisen_parameter": 0.58, "slope_cm-1_per_GPa": 3.3, "kinetic_energy_and_motion": "O 72%, Si 24%; bends SiO₄ groups"}, {"frequency_cm-1": 552, "symmetry": "B1g", "allowed_in": "Raman", "gruneisen_parameter": 0.46, "slope_cm-1_per_GPa": 2.6, "kinetic_energy_and_motion": "O 88%; bends SiO₄ groups"}, {"frequency_cm-1": 561, "symmetry": "Ag", "allowed_in": "Raman", "gruneisen_parameter": 0.61, "slope_cm-1_per_GPa": 3.5, "kinetic_energy_and_motion": "O 76%, Si 24%; bends SiO₄ groups"}, {"frequency_cm-1": 574, "symmetry": "B2g", "allowed_in": "Raman", "gruneisen_parameter": 0.63, "slope_cm-1_per_GPa": 3.7, "kinetic_energy_and_motion": "O 75%, Si 22%; bends SiO₄ groups"}, {"frequency_cm-1": 812, "symmetry": "Ag", "allowed_in": "Raman", "gruneisen_parameter": 0.56, "slope_cm-1_per_GPa": 4.6, "kinetic_energy_and_motion": "O 94%; stretches Si–O"}, {"frequency_cm-1": 813, "symmetry": "B1u", "allowed_in": "infrared", "gruneisen_parameter": 0.54, "slope_cm-1_per_GPa": 4.5, "kinetic_energy_and_motion": "O 99%; stretches Si–O symmetrically"}, {"frequency_cm-1": 814, "symmetry": "B3u", "allowed_in": "infrared", "gruneisen_parameter": 0.55, "slope_cm-1_per_GPa": 4.6, "kinetic_energy_and_motion": "O 97%; stretches Si–O symmetrically"}, {"frequency_cm-1": 821, "symmetry": "B2g", "allowed_in": "Raman", "gruneisen_parameter": 0.57, "slope_cm-1_per_GPa": 4.8, "kinetic_energy_and_motion": "O 95%; stretches Si–O symmetrically"}, {"frequency_cm-1": 839, "symmetry": "Ag", "allowed_in": "Raman", "gruneisen_parameter": 0.53, "slope_cm-1_per_GPa": 4.6, "kinetic_energy_and_motion": "O 61%, Si 39%; stretches Si–O antisymmetrically"}, {"frequency_cm-1": 845, "symmetry": "B3u", "allowed_in": "infrared", "gruneisen_parameter": 0.53, "slope_cm-1_per_GPa": 4.6, "kinetic_energy_and_motion": "O 59%, Si 40%; stretches Si–O antisymmetrically"}, {"frequency_cm-1": 845, "symmetry": "B2g", "allowed_in": "Raman", "gruneisen_parameter": 0.54, "slope_cm-1_per_GPa": 4.7, "kinetic_energy_and_motion": "O 58%, Si 41%; stretches Si–O antisymmetrically"}, {"frequency_cm-1": 852, "symmetry": "B2u", "allowed_in": "infrared", "gruneisen_parameter": 0.52, "slope_cm-1_per_GPa": 4.6, "kinetic_energy_and_motion": "O 56%, Si 44%; stretches Si–O antisymmetrically"}, {"frequency_cm-1": 860, "symmetry": "B3g", "allowed_in": "Raman", "gruneisen_parameter": 0.51, "slope_cm-1_per_GPa": 4.5, "kinetic_energy_and_motion": "O 54%, Si 46%; stretches Si–O antisymmetrically"}, {"frequency_cm-1": 874, "symmetry": "Au", "allowed_in": "neither Raman nor infrared", "gruneisen_parameter": 0.49, "slope_cm-1_per_GPa": 4.4, "kinetic_energy_and_motion": "O 55%, Si 45%; stretches Si–O antisymmetrically"}, {"frequency_cm-1": 885, "symmetry": "B1g", "allowed_in": "Raman", "gruneisen_parameter": 0.48, "slope_cm-1_per_GPa": 4.4, "kinetic_energy_and_motion": "O 53%, Si 47%; stretches Si–O antisymmetrically"}, {"frequency_cm-1": 914, "symmetry": "B1u", "allowed_in": "infrared", "gruneisen_parameter": 0.55, "slope_cm-1_per_GPa": 5.2, "kinetic_energy_and_motion": "O 54%, Si 45%; stretches Si–O antisymmetrically"}, {"frequency_cm-1": 927, "symmetry": "Ag", "allowed_in": "Raman", "gruneisen_parameter": 0.64, "slope_cm-1_per_GPa": 6.1, "kinetic_energy_and_motion": "O 54%, Si 46%; stretches Si–O antisymmetrically"}, {"frequency_cm-1": 930, "symmetry": "B3u", "allowed_in": "infrared", "gruneisen_parameter": 0.62, "slope_cm-1_per_GPa": 5.9, "kinetic_energy_and_motion": "O 52%, Si 48%; stretches Si–O antisymmetrically"}, {"frequency_cm-1": 931, "symmetry": "B1u", "allowed_in": "infrared", "gruneisen_parameter": 0.58, "slope_cm-1_per_GPa": 5.5, "kinetic_energy_and_motion": "O 54%, Si 45%; stretches Si–O antisymmetrically"}, {"frequency_cm-1": 935, "symmetry": "B2g", "allowed_in": "Raman", "gruneisen_parameter": 0.64, "slope_cm-1_per_GPa": 6.2, "kinetic_energy_and_motion": "O 55%, Si 45%; stretches Si–O antisymmetrically"}], "bulk_modulus_GPa": 97, "percent_change_of_axes_for_1_percent_of_volume": {"a": 0.47, "b": 0.3, "c": 0.23}}, "measured": ["Measured on Ca2SiO4 (P21/c): bulk modulus 103 GPa (powder)."], "structure": {"cell": {"a": 11.206, "b": 6.748, "c": 5.075}, "sites": [["Ca", "4a", 0, 0, 0], ["Ca", "4c", 0.2193, 0.25, 0.4903], ["Si", "4c", 0.4036, 0.25, 0.9272], ["O", "4c", 0.0391, 0.25, 0.7028], ["O", "4c", 0.4073, 0.25, 0.2475], ["O", "8d", 0.1623, 0.5555, 0.297]], "relaxed_in": "r²SCAN", "starting_structure": "a measured one from the Crystallography Open Database"}, "ground_state": {"method": "r²SCAN", "program": "dft", "energy_above_hull_meV_per_atom": 0, "magnetic_order": "none"}, "notes_on_the_results": {"notes": ["A separate calculation of its harmonic spectrum, by frozen waves, found no imaginary mode at its own wavevectors."]}, "run_times": {"this_property": ["r²SCAN relaxation in a fixed cell, 6 runs (28 atoms, 108 k-points): from 17 s (2 steps) to 26 s (4 steps) on 16 vCPUs (AMD EPYC), summing to 1.9 min.", "r²SCAN DFPT Γ-point phonons with their ground state, 3 runs (28 atoms, 24 k-points): 51 to 52 s each on 16 vCPUs (AMD EPYC), summing to 2.6 min.", "Together these used 72 vCPU-minutes."]}}